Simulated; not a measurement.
{"formula": "Ta5Ir4Pd", "space_group": "P4/mmm", "property": "plasma frequency and Fermi velocity", "method": {"name": "r²SCAN", "program": "The DFT code and BoltzTraP2 26.3.1", "known_error": "In our tests on 28 metals, its plasma frequencies missed the measured ones by 13% in the median and were mostly too high, most of all in the magnets Fe and FeSn, at 1.7 and 2.6 times the measured."}, "notes": ["BoltzTraP2 interpolated the bands from 338 irreducible k-points. The sums over the Fermi surface are at 300 K, without spin–orbit coupling. The plasma frequency is Drude's, unscreened. All electrons are taken to have one mean free path λ, which isn't calculated. Correlations that make electrons heavier are left out."], "values": {"plasma_frequency_eV": 6.38, "rms_fermi_velocity_1e5_m_per_s": 6.04, "resistivity_times_mean_free_path_1e-16_ohm_m2": 7.66, "lowest_plasma_frequency_eV": 4.97, "highest_plasma_frequency_eV": 6.97, "resistivity_times_mean_free_path_along_best_axis_1e-16_ohm_m2": 6.37, "resistivity_times_mean_free_path_along_worst_axis_1e-16_ohm_m2": 12.9}, "structure": {"cell": {"a": 2.853, "c": 19.524}, "sites": [["Ta", "1a", 0, 0, 0], ["Ta", "2g", 0, 0, 0.1981], ["Ta", "2g", 0, 0, 0.3952], ["Ir", "2h", 0.5, 0.5, 0.0984], ["Ir", "2h", 0.5, 0.5, 0.2977], ["Pd", "1d", 0.5, 0.5, 0.5]], "relaxed_in": "r²SCAN", "starting_structure": "a calculated one from the Alexandria database"}, "ground_state": {"method": "r²SCAN", "program": "dft", "energy_above_hull_meV_per_atom": 37, "magnetic_order": "none"}, "notes_on_the_results": {"notes": ["The plasma frequency is 6.97 eV in the ab plane and 4.97 along c, with a root mean square of 6.38. On their own k-mesh, these sums have 0.68 states per eV and atom at the Fermi level.", "The resistivity times λ is 6.37 × 10⁻¹⁶ Ω m² in the ab plane and 12.9 along c, with a harmonic mean of 7.66."]}, "run_times": {"this_property": ["r²SCAN single point with band energies (10 atoms, 288 k-points, bands at 70 k-points): 21 s on 4 vCPUs (AMD EPYC).", "r²SCAN single point with band energies, 4 runs (10 atoms, 288 k-points): from 13 s (bands at 155 k-points) to 20 s (bands at 320 k-points) on 16 vCPUs (AMD EPYC), summing to 66 s.", "BoltzTraP2, band interpolation and Boltzmann transport, 3 runs (10 atoms, 14 bands): from 16 s (70 irreducible k-points) to 20 s (155 irreducible k-points) on 4 vCPUs (AMD EPYC), summing to 52 s.", "Together these used 22 vCPU-minutes."]}}